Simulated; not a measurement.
{"formula": "ZnBeTe2", "space_group": "R3m", "property": "electric field gradients and quadrupole couplings", "method": {"name": "r²SCAN+rVV10", "program": "dft", "known_error": "In our tests on 74 crystals, 83 quadrupole couplings of various elements lay typically 10% from the measured ones, and within 25% four times in five, though small ones can be far off."}, "notes": ["The gradients are for atoms at rest. Vzz is the tensor's principal value of largest size. A coupling is the size of eQVzz/h, for the isotope's tabulated quadrupole moment Q (Stone, IAEA, INDC(NDS)-0833, 2021). A site's number counts its element's sites in the structure's order.", "Spin–orbit coupling is left out, which can move the gradients at and beside Te. In our tests it moved some heavy elements' by next to nothing, and Bi's in Bi₂Se₃ by over half.", "The remaining notes are on the crystal's structure and ground state.", "The gap in r²SCAN+rVV10 is typically 20 to 30% too narrow, by our tests.", "With spin–orbit coupling a gap in r²SCAN+rVV10 is usually too narrow, so it needn't be nearer the real one than the gap without."], "structure": {"cell": {"a": 4.146, "c": 20.369}, "sites": [["Zn", "3a", 0, 0, 0], ["Be", "3a", 0, 0, 0.4988], ["Te", "3a", 0, 0, 0.1286], ["Te", "3a", 0, 0, 0.6184]], "relaxed_in": "r²SCAN+rVV10", "starting_structure": "a calculated one from the Alexandria database"}, "values": {"sites": {"Zn": {"Vzz_1e21_V_per_m2": -0.055, "asymmetry": 0.0, "Vzz_axis": "along c (towards a neighbouring Te)", "isotope": "67Zn", "quadrupole_coupling_size_MHz": 0.162, "highest_NQR_line_MHz": 0.049}, "Be": {"Vzz_1e21_V_per_m2": -0.042, "asymmetry": 0.0, "isotope": "9Be", "quadrupole_coupling_size_MHz": 0.054, "highest_NQR_line_MHz": 0.027}, "Te1": {"Vzz_1e21_V_per_m2": -0.55, "asymmetry": 0.0}, "Te2": {"Vzz_1e21_V_per_m2": 3.11, "asymmetry": 0.0}}}, "ground_state": {"method": "r²SCAN+rVV10", "program": "dft", "energy_above_hull_meV_per_atom": 28, "magnetic_order": "none"}, "run_times": {"this_property": ["r²SCAN+rVV10 single point with electric field gradients (4 atoms, 392 k-points): 13 s on 4 vCPUs (AMD EPYC)."]}}